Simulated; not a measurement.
{"formula": "AgIn(SeO4)2", "space_group": "R-3", "property": "electric field gradients and quadrupole couplings", "method": {"name": "r²SCAN", "program": "dft", "known_error": "In our tests on 74 crystals, 83 quadrupole couplings of various elements lay typically 10% from the measured ones, and within 25% four times in five, though small ones can be far off."}, "notes": ["The gradients are for atoms at rest. Vzz is the tensor's principal value of largest size. A coupling is the size of eQVzz/h, for the isotope's tabulated quadrupole moment Q (Stone, IAEA, INDC(NDS)-0833, 2021). A site's number counts its element's sites in the structure's order.", "Spin–orbit coupling is left out, which can move the gradients at and beside In. In our tests it moved some heavy elements' by next to nothing, and Bi's in Bi₂Se₃ by over half.", "The remaining notes are on the crystal's structure and ground state.", "r²SCAN puts Cu's and Ag's filled d levels too high, so such a compound's gap is typically 0.8 to 1.5 eV too narrow, and can close."], "values": {"sites": {"Ag": {"Vzz_1e21_V_per_m2": 1.68, "asymmetry": 0.0}, "In": {"Vzz_1e21_V_per_m2": -2.3, "asymmetry": 0.0, "Vzz_axis": "along c", "isotope": "115In", "quadrupole_coupling_size_MHz": 42.9, "highest_NQR_line_MHz": 7.15}, "Se": {"Vzz_1e21_V_per_m2": -6.95, "asymmetry": 0.0}, "O1": {"Vzz_1e21_V_per_m2": 17.6, "asymmetry": 0.0, "isotope": "17O", "quadrupole_coupling_size_MHz": 10.9, "highest_NQR_line_MHz": 3.27}, "O2": {"Vzz_1e21_V_per_m2": 17.1, "asymmetry": 0.36, "isotope": "17O", "quadrupole_coupling_size_MHz": 10.6, "highest_NQR_line_MHz": 3.1}}}, "structure": {"cell": {"a": 5.011, "c": 22.029}, "sites": [["Ag", "3a", 0, 0, 0], ["In", "3b", 0, 0, 0.5], ["Se", "6c", 0, 0, 0.2508], ["O", "6c", 0, 0, 0.3241], ["O", "18f", -0.001, 0.3107, 0.225]], "relaxed_in": "r²SCAN", "starting_structure": "a calculated one from the Alexandria database"}, "ground_state": {"method": "r²SCAN", "program": "dft", "energy_above_hull_meV_per_atom": 27, "magnetic_order": "none"}, "notes_on_the_results": {"notes": ["By Löwdin's projections, In's p orbital along the axis of Vzz holds 0.39 electrons, and the two across it 0.37 each on average. These counts move charge from anions to cations, so they compare only between sites with like neighbours, and to about 0.03 electron. In our tests an imbalance of under 0.2 electron followed the gradient poorly."]}, "run_times": {"this_property": ["r²SCAN single point with electric field gradients (12 atoms, 256 k-points): 9 s on 4 vCPUs (AMD EPYC).", "r²SCAN single point (12 atoms, 256 k-points): 7 s on 4 vCPUs (AMD EPYC).", "Together these used 64 vCPU-seconds."]}}